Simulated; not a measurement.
{"formula": "RuAs4", "space_group": "P2_1/c", "property": "spin–orbit splittings at the band edges", "method": {"name": "r²SCAN with spin–orbit coupling", "program": "dft", "known_error": "In our tests on 11 semiconductors with no atom heavier than tellurium, r²SCAN's split-off energies were typically 5% under the measured ones (in Carrier and Wei, arXiv:cond-mat/0403409), while its gaps are usually too narrow, and its spin splittings have had only one test against measurement (Sakano et al., arXiv:1205.3005)."}, "notes": ["The bands, and so the gap, were made self-consistent with spin–orbit coupling, with no atom moved.", "The crystal has an inversion, which with time reversal keeps every level twofold, so no band's spins are split.", "Coordinates of k are in the reciprocal axes of the conventional cell."], "caution": "The crystal's structure or ground state is in some doubt; see the notes after the results.", "values": {"r²SCAN_gap_without_the_coupling_eV": 0.28, "r²SCAN_gap_with_the_coupling_eV": 0.28, "valence_top_at": "near k = (0.5, 0.41, 0)", "conduction_bottom_at": "zone-boundary point k = (0.5, 0, 0)", "valence_spin_splitting_meV": 0, "valence_spin_splitting_coefficient_α_eV_Å": 0, "conduction_spin_splitting_meV": 0, "conduction_spin_splitting_coefficient_α_eV_Å": 0}, "structure": {"cell": {"a": 5.049, "b": 5.048, "c": 7.514, "beta": 99.77}, "sites": [["Ru", "2a", 0, 0, 0], ["As", "4e", 0.2002, 0.1931, 0.748], ["As", "4e", 0.3703, 0.6615, 0.0851]], "relaxed_in": "r²SCAN", "starting_structure": "a guess, made by putting other elements into another crystal's structure, and relaxing or resizing it with learned potentials"}, "ground_state": {"method": "r²SCAN", "program": "dft", "energy_above_hull_meV_per_atom": 61, "magnetic_order": "none"}, "notes_on_the_results": {"notes": ["Without the coupling, neither edge is a threefold level that lies clear of the other bands, so no split-off energy is given.", "The remaining notes are on the crystal's structure and ground state.", "Another structure of this formula, one built by analogy with a form of RuP₄, in space group P-1, lies 31 meV per atom below the crystal.", "In r²SCAN, a gap as narrow as this crystal's is often half the real one, or less."]}, "run_times": {"this_property": ["r²SCAN+SOC single point with band energies (10 atoms, 90 k-points, with a search for the band edges over many further k-points): 20 s on 16 vCPUs (Intel Xeon)."]}}